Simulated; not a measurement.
{"formula": "MnPd7", "space_group": "Cmmm", "property": "relaxed structure and formation energy", "method": {"name": "r²SCAN", "program": "dft", "known_error": "On magnetic metals in our tests, it missed measured formation enthalpies by 0.08 eV per atom and volumes by 2% on average. Its competing phases and elements may have used one too. Put on one zero, their energies agreed within 0.13 meV per atom in nine of ten, but about one magnetic run in fifty ended in another state."}, "notes": ["A learned potential took the relaxation's first steps, and DFT finished it. No distortion of lower symmetry was looked for, except any that an order of spins or orbitals brings, so the crystal may be unstable against one.", "The hull is built from a list of measured and predicted phases of these elements, in the same method. Most of those were relaxed by a learned potential and then loosely by DFT, which in a few left the potential's cell as it was.", "In our tests the cohesive energies of 22 transition metals missed by 0.4 eV per atom on average, and a compound carries its elements' errors in proportion.", "The states at the Fermi level are averaged over about 0.1 eV.", "A label such as Pd1 counts that element's sites, in the structure's order.", "r²SCAN can give a metal moments that are too large, or that the real one lacks, and can choose the wrong order."], "caution": "Some of these results are doubtful; see the notes after them.", "values": {"formation_energy_eV_per_atom": -0.194, "energy_above_hull_meV_per_atom": 3, "cohesive_energy_eV_per_atom": 4.18, "band_gap_eV": 0.0, "states_at_fermi_level_per_eV_per_atom": 0.88, "unenhanced_sommerfeld_coefficient_mJ_per_K2_per_mol_of_atoms": 2.07, "density_g_per_cm3": 11.12, "volume_Å3_per_atom": 14.93, "magnetic_order": "ferromagnetic", "kind_of_order_is_decided_in_this_method": true, "net_moment_μB_per_formula_unit": 6.58, "dimensions_of_bonding": 3, "is_polar": false, "nearest_neighbours_Å": {"Mn–Pd": 2.73, "Pd–Pd": 2.75}, "neighbours": {"Mn": "12 Pd (2 at 2.73 and 10 at 2.76 Å) [cuboctahedron]", "Pd1": "2 Mn at 2.76 Å and 10 Pd (8 at 2.76 and 2 at 2.81 Å) [cuboctahedron]", "Pd2": "1 Mn at 2.73 Å and 11 Pd at 2.75 to 2.81 Å [cuboctahedron]", "Pd3": "10 Pd at 2.75 to 2.79 Å and 2 Mn at 2.76 Å [cuboctahedron]"}, "shortest_distances_of_other_pairs_Å": {"Mn–Mn": 3.91}, "lowest_mixture_of_other_formulas": [{"formula": "MnPd9", "space_group": "P4/m", "share_of_atoms": 0.625, "formation_energy_eV_per_atom": -0.159, "structure_is_from": "our own calculations"}, {"formula": "MnPd5", "space_group": "Cmmm", "share_of_atoms": 0.375, "formation_energy_eV_per_atom": -0.261, "structure_is_by_analogy": true}], "energy_above_that_mixture_meV_per_atom": 3}, "structure": {"cell": {"a": 5.518, "b": 11.062, "c": 3.913}, "sites": [["Mn", "2a", 0, 0, 0], ["Pd", "2b", 0.5, 0, 0], ["Pd", "4i", 0, 0.2464, 0], ["Pd", "8q", 0.2491, 0.1241, 0.5]], "relaxed_in": "r²SCAN", "before_relaxation": {"source": "a guess, made by putting other elements into another crystal's structure, and relaxing or resizing it with learned potentials", "space_group": "Cmmm", "cell": {"a": 5.534, "b": 11.052, "c": 3.914}, "sites": [["Mn", "2a", 0, 0, 0], ["Pd", "2b", 0.5, 0, 0], ["Pd", "4i", 0, 0.2457, 0], ["Pd", "8q", 0.2494, 0.1238, 0.5]]}}, "notes_on_the_results": {"notes": ["The formation energy is relative to antiferromagnetic δ-Mn (lower in r²SCAN than its usual form) and fcc Pd (ferromagnetic in r²SCAN, unlike the real metal; the moments lower it by about 10 meV per atom).", "Another structure of this formula, one from OQMD in space group Fm-3m, lies 5 meV per atom below the crystal, which counts as a tie, and has nearly the same volume.", "The relaxed crystal is itself among the listed phases, one built by analogy with a form of Mg₂MnPd₅."]}, "run_times": {"relaxation_and_ground_state": ["The learned potential PET-OMat, first guess at the structure, which DFT may not use (8 atoms): 8 s on 4 vCPUs (Intel Xeon).", "r²SCAN single point, 4 runs (8 atoms, spin-polarised): from 10 s (64 k-points) to 27 s (512 k-points, light settings) on 4 vCPUs (AMD EPYC), summing to 69 s.", "r²SCAN single point, 8 runs (spin-polarised): from 10 s (16 atoms, 180 k-points, light settings) to 59 s (32 atoms, 128 k-points, light settings) on 16 vCPUs (AMD EPYC), summing to 3.1 min.", "r²SCAN relaxation, 3 runs (spin-polarised): from 14 s (8 atoms, 320 k-points, 4 steps) to 66 s (16 atoms, 396 k-points, 5 steps) on 16 vCPUs (AMD EPYC), summing to 1.7 min.", "r²SCAN single point (8 atoms, 360 k-points, spin-polarised, light settings): 60 s on 16 vCPUs (AMD EPYC).", "r²SCAN single point with band energies (8 atoms, 864 k-points, bands at 314 k-points, spin-polarised): 24 s on 16 vCPUs (AMD EPYC).", "Together these used 1.7 vCPU-hours."]}}